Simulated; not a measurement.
{"formula": "LaTa2Ge2", "space_group": "I4/mmm", "property": "relaxed structure and formation energy", "method": {"name": "r²SCAN", "program": "dft", "known_error": "On alloys and other crystals with few anions or none in our tests, it missed measured formation enthalpies by 0.05 eV per atom and volumes by 1.5% on average. Its competing phases and elements may have used any of our builds. Put on one zero, their energies agreed within 0.13 meV per atom in nine of ten, but about one magnetic run in fifty ended in another state."}, "notes": ["A learned potential took the relaxation's first steps, and DFT finished it. No distortion of lower symmetry was looked for, except any that an order of spins or orbitals brings, so the crystal may be unstable against one.", "The values with spin–orbit coupling rest on a further run, with no atom moved. All the others leave it out.", "The hull is built from a list of measured and predicted phases of these elements, in the same method. Most of those were relaxed by a learned potential and then loosely by DFT, which in a few left the potential's cell as it was.", "In our tests the cohesive energies of 22 transition metals missed by 0.4 eV per atom on average, and a compound carries its elements' errors in proportion.", "The states at the Fermi level are averaged over about 0.1 eV.", "The formation energy is relative to double hcp La, bcc Ta and diamond Ge.", "Our list of phases has no other structure of this formula, so none was compared."], "values": {"formation_energy_eV_per_atom": -0.595, "energy_above_hull_meV_per_atom": 21, "cohesive_energy_eV_per_atom": 6.12, "band_gap_eV": 0.0, "states_at_fermi_level_per_eV_per_atom": 0.32, "unenhanced_sommerfeld_coefficient_mJ_per_K2_per_mol_of_atoms": 0.76, "density_g_per_cm3": 10.36, "volume_Å3_per_atom": 20.71, "magnetic_order": "none", "formation_energy_with_spin_orbit_eV_per_atom": -0.597, "band_gap_with_spin_orbit_eV": 0.0, "states_at_fermi_level_with_spin_orbit_per_eV_per_atom": 0.33, "dimensions_of_bonding": 3, "is_polar": false, "nearest_neighbours_Å": {"Ge–Ge": 2.64, "Ta–Ge": 2.69, "La–Ge": 3.2}, "neighbours": {"La": "8 Ge at 3.20 Å and 8 Ta at 3.68 Å", "Ta": "4 Ge at 2.69 Å, 4 Ta at 2.91 Å and 4 La at 3.68 Å", "Ge": "1 Ge at 2.64 Å, 4 Ta at 2.69 Å and 4 La at 3.20 Å"}, "lowest_mixture_of_other_formulas": [{"formula": "Ta5Ge3", "space_group": "I4/mcm", "share_of_atoms": 0.64, "formation_energy_eV_per_atom": -0.418, "structure_is_from": "our own calculations"}, {"formula": "La4Ge3", "space_group": "I-43d", "share_of_atoms": 0.28, "formation_energy_eV_per_atom": -0.974, "structure_is_by_analogy": true}, {"formula": "LaGe", "space_group": "Cmcm", "share_of_atoms": 0.08, "formation_energy_eV_per_atom": -0.942, "structure_is_from": "the Materials Project"}], "energy_above_that_mixture_meV_per_atom": 21}, "structure": {"cell": {"a": 4.116, "c": 12.225}, "sites": [["La", "2a", 0, 0, 0], ["Ta", "4d", 0, 0.5, 0.25], ["Ge", "4e", 0, 0, 0.3919]], "relaxed_in": "r²SCAN", "before_relaxation": {"source": "a calculated one from the Alexandria database", "space_group": "I4/mmm", "cell": {"a": 4.123, "c": 12.287}, "sites": [["La", "2a", 0, 0, 0], ["Ta", "4d", 0, 0.5, 0.25], ["Ge", "4e", 0, 0, 0.3928]]}}, "notes_on_the_results": {"notes": ["The relaxed crystal is itself among the listed phases, one from Alexandria.", "No lower state came from starting with parallel spins."]}, "run_times": {"relaxation_and_ground_state": ["The learned potential PET-MAD, first guess at the structure, which DFT may not use (5 atoms): 14 s on 4 vCPUs (AMD EPYC).", "r²SCAN single point, 5 runs (5 atoms): from 3 s (288 k-points, light settings) to 18 s (100 k-points, spin-polarised) on 4 vCPUs (Intel Xeon), summing to 61 s.", "r²SCAN relaxation (5 atoms, 400 k-points, 6 steps): 9 s on 4 vCPUs (Intel Xeon 6975P-C).", "r²SCAN single point with band energies (5 atoms, 400 k-points, bands at 187 k-points): 12 s on 4 vCPUs (Intel Xeon 6975P-C).", "r²SCAN single point with density of states (5 atoms, 243 k-points, 1,944-point k-mesh for the density of states): 7 s on 4 vCPUs (Intel Xeon 6975P-C).", "r²SCAN+SOC single point with density of states (5 atoms, 243 k-points, 1,944-point k-mesh for the density of states): 32 s on 4 vCPUs (Intel Xeon 6975P-C).", "Together these used 9.0 vCPU-minutes."]}}